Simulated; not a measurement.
{"formula": "BiSe", "space_group": "P-3m1", "property": "pair of antisites", "of": {"defect": "Bi and Se on each other's sites", "charge": 0}, "method": {"name": "r²SCAN+rVV10 supercell, relaxed in a fixed cell", "program": "dft", "known_error": "It wasn't checked against measurement; in seven tests a larger cell changed it by up to 0.34 eV, and may change it by more where the two atoms aren't neighbours or leave their sites."}, "notes": ["Two nearby atoms of unlike elements, from among Bi and Se, were exchanged in a supercell of 84 atoms that repeats every 11.1 Å, and all atoms were relaxed in the fixed cell.", "An element's sites are numbered in the order in which the structure lists them.", "The values leave out spin–orbit coupling."], "caution": "The crystal's structure or ground state is in some doubt; see the notes after the results.", "structure": {"cell": {"a": 4.211, "c": 23.486}, "sites": [["Bi", "2c", 0, 0, 0.1227], ["Bi", "2d", "1/3", "2/3", 0.2838], ["Bi", "2d", "1/3", "2/3", 0.5375], ["Se", "2c", 0, 0, 0.3495], ["Se", "2d", "1/3", "2/3", 0.0585], ["Se", "2d", "1/3", "2/3", 0.7958]], "relaxed_in": "r²SCAN+rVV10", "starting_structure": "a calculated one from the Materials Project"}, "values": {"energy_to_exchange_two_nearby_atoms_eV": 0.15}, "ground_state": {"method": "r²SCAN+rVV10", "program": "dft", "energy_above_hull_meV_per_atom": 5, "magnetic_order": "none"}, "notes_on_the_results": {"notes": ["The cheapest pair is Bi3–Se1 (3.60 Å), whose exchange takes 0.15 eV.", "The mean distance to the atoms that were nearest to each site goes from 3.00 to 2.79 Å with Se on Bi3's site (3 Bi) and from 2.88 to 3.06 Å with Bi on Se1's site (3 Bi).", "A learned potential (PET-OMat) gave DFT its first guesses, and found no other low minimum by pushing the atoms around this pair, leaving aside any in which it goes back. Also relaxed: Bi3–Se3 (6.07 Å), 0.61 eV higher. Further pairs were relaxed only with that potential, which puts Bi1–Se2 (2.86 Å), Bi2–Se1 (2.88 Å), Bi2–Se2 (5.29 Å) and 3 more higher, though it can misrank them. The relaxation kept any symmetry that the pair has, which may be all that stops its atoms from going back.", "The remaining notes are on the crystal's structure and ground state.", "Learned potentials relaxed some other structures of this formula and put them higher, and DFT didn't calculate them, so one may still be lower.", "The ground state's bands, in r²SCAN+rVV10, touch or overlap only slightly, and that functional can close a real gap."]}, "run_times": {"this_property": ["The learned potential PET-OMat, relaxations of a supercell with an antisite pair (84 atoms, 8 defect positions): 44 s on 16 vCPUs (AMD EPYC).", "r²SCAN+rVV10 relaxation in a fixed cell, 3 runs (84 atoms, 12 k-points): from 3.5 min (5 steps) to 5.1 min (6 steps) on 16 vCPUs (AMD EPYC), summing to 14 min.", "r²SCAN+rVV10 single point, 2 runs: 37 s (12 atoms, 504 k-points) and 8.7 min (84 atoms, 72 k-points) on 16 vCPUs (AMD EPYC).", "r²SCAN+rVV10 single point (12 atoms, 84 k-points): 34 s on 4 vCPUs (AMD EPYC).", "Together these used 6.4 vCPU-hours.", "Its runs, timed or not, include those on the perfect crystal."]}}